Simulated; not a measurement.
{"series": "Responses to fields and strains: Wurtzites with 2 Cd on cation sites, in a cell of 48 formula units, stress-free", "what_changes": "the host", "about": "These values are gathered from the members' own records, and the series may have further members that aren't given here. A pair of members is compared in the methods that have both. The methods disagree on it if two put it in opposite orders, each by more than any stated margin, and it's otherwise too close to tell if one is within that margin. Signs are counted likewise. A percentage is null where the mean size is within the margin. Agreement between methods doesn't show that they're right.", "quantities": [{"quantity": "the wurtzite phase's static permittivity along c", "methods_and_checks": [{"for": ["ZnO"], "about": "DFT, for one domain at 0 K, from structures that the learned potential PET-MAD proposed. Each functional has its own relaxations. Against measurements, the static permittivity of stress-free cells in r²SCAN+rVV10 had errors of +12 to +18% (2 values) in ZnO and its alloys."}, {"for": ["ZnS"], "about": "DFT, for one domain at 0 K, from structures that the learned potential PET-MAD proposed. Each functional has its own relaxations. This quantity wasn't checked against measurements in BeO or ZnS."}], "members": [{"member": "ZnO", "r²SCAN+rVV10": 9.69, "r²SCAN": 9.81, "PBEsol": 11.12, "LDA": 10.36, "HSE06": 9.15}, {"member": "ZnS", "r²SCAN+rVV10": 8.68, "r²SCAN": 8.81, "PBEsol": 9.26, "LDA": 9.04, "HSE06": 8.66}], "agreement": {"margin": 0.05, "all methods": {"on_each_member's_sign": {"agree": 2, "disagree": 0}, "on_each_pair's_order": {"agree": 1, "disagree": 0}}, "r²SCAN against r²SCAN+rVV10": {"on_each_member's_sign": {"agree": 2, "disagree": 0}, "on_each_pair's_order": {"agree": 1, "disagree": 0}, "mean_difference": 0.125, "mean_absolute_difference_as_percent_of_the_mean_size": 1.4, "mean_absolute_difference_in_changes_between_members_as_percent_of_their_mean_size": 1.0}, "PBEsol against r²SCAN+rVV10": {"on_each_member's_sign": {"agree": 2, "disagree": 0}, "on_each_pair's_order": {"agree": 1, "disagree": 0}, "mean_difference": 1.0, "mean_absolute_difference_as_percent_of_the_mean_size": 10.9, "mean_absolute_difference_in_changes_between_members_as_percent_of_their_mean_size": 84.2}, "LDA against r²SCAN+rVV10": {"on_each_member's_sign": {"agree": 2, "disagree": 0}, "on_each_pair's_order": {"agree": 1, "disagree": 0}, "mean_difference": 0.515, "mean_absolute_difference_as_percent_of_the_mean_size": 5.6, "mean_absolute_difference_in_changes_between_members_as_percent_of_their_mean_size": 30.7}, "HSE06 against r²SCAN+rVV10": {"on_each_member's_sign": {"agree": 2, "disagree": 0}, "on_each_pair's_order": {"agree": 1, "disagree": 0}, "mean_difference": -0.28, "mean_absolute_difference_as_percent_of_the_mean_size": 3.0, "mean_absolute_difference_in_changes_between_members_as_percent_of_their_mean_size": 51.5}}}, {"quantity": "the wurtzite phase's e33, in C/m²", "methods_and_checks": [{"for": ["ZnO"], "about": "DFT, for one domain at 0 K, from structures that the learned potential PET-MAD proposed. Each functional has its own relaxations. Against measurements, the constants e of stress-free cells in r²SCAN+rVV10 had errors of +9 to +43% (3 values) in ZnO and its alloys."}, {"for": ["ZnS"], "about": "DFT, for one domain at 0 K, from structures that the learned potential PET-MAD proposed. Each functional has its own relaxations. This quantity wasn't checked against measurements in BeO or ZnS."}], "members": [{"member": "ZnO", "r²SCAN+rVV10": 1.34, "r²SCAN": 1.28, "PBEsol": 1.26, "LDA": 1.33, "HSE06": 1.17}, {"member": "ZnS", "r²SCAN+rVV10": 0.23, "r²SCAN": 0.18, "PBEsol": 0.18, "LDA": 0.21, "HSE06": 0.17}], "agreement": {"margin": 0.015, "all methods": {"on_each_member's_sign": {"agree": 2, "disagree": 0}, "on_each_pair's_order": {"agree": 1, "disagree": 0}}, "r²SCAN against r²SCAN+rVV10": {"on_each_member's_sign": {"agree": 2, "disagree": 0}, "on_each_pair's_order": {"agree": 1, "disagree": 0}, "mean_difference": -0.055, "mean_absolute_difference_as_percent_of_the_mean_size": 7.0, "mean_absolute_difference_in_changes_between_members_as_percent_of_their_mean_size": 0.9}, "PBEsol against r²SCAN+rVV10": {"on_each_member's_sign": {"agree": 2, "disagree": 0}, "on_each_pair's_order": {"agree": 1, "disagree": 0}, "mean_difference": -0.065, "mean_absolute_difference_as_percent_of_the_mean_size": 8.3, "mean_absolute_difference_in_changes_between_members_as_percent_of_their_mean_size": 2.7}, "LDA against r²SCAN+rVV10": {"on_each_member's_sign": {"agree": 2, "disagree": 0}, "on_each_pair's_order": {"agree": 1, "disagree": 0}, "mean_difference": -0.015, "mean_absolute_difference_as_percent_of_the_mean_size": 1.9, "mean_absolute_difference_in_changes_between_members_as_percent_of_their_mean_size": 0.9}, "HSE06 against r²SCAN+rVV10": {"on_each_member's_sign": {"agree": 2, "disagree": 0}, "on_each_pair's_order": {"agree": 1, "disagree": 0}, "mean_difference": -0.115, "mean_absolute_difference_as_percent_of_the_mean_size": 14.6, "mean_absolute_difference_in_changes_between_members_as_percent_of_their_mean_size": 9.9}}}, {"quantity": "the wurtzite phase's d33 with its plane clamped, in pm/V", "methods_and_checks": [{"for": ["ZnO"], "about": "DFT, for one domain at 0 K, from structures that the learned potential PET-MAD proposed. Each functional has its own relaxations. Against measurements, the constants d of stress-free cells in r²SCAN+rVV10 had errors of +71 to +122% (2 values) in ZnO and its alloys."}, {"for": ["ZnS"], "about": "DFT, for one domain at 0 K, from structures that the learned potential PET-MAD proposed. Each functional has its own relaxations. This quantity wasn't checked against measurements in BeO or ZnS."}], "members": [{"member": "ZnO", "r²SCAN+rVV10": 6.21, "r²SCAN": 5.95, "PBEsol": 5.98, "LDA": 5.74, "HSE06": 5.5}, {"member": "ZnS", "r²SCAN+rVV10": 1.49, "r²SCAN": 1.2, "PBEsol": 1.25, "LDA": 1.29, "HSE06": 1.2}], "agreement": {"margin": 0.05, "all methods": {"on_each_member's_sign": {"agree": 2, "disagree": 0}, "on_each_pair's_order": {"agree": 1, "disagree": 0}}, "r²SCAN against r²SCAN+rVV10": {"on_each_member's_sign": {"agree": 2, "disagree": 0}, "on_each_pair's_order": {"agree": 1, "disagree": 0}, "mean_difference": -0.275, "mean_absolute_difference_as_percent_of_the_mean_size": 7.1, "mean_absolute_difference_in_changes_between_members_as_percent_of_their_mean_size": 0.6}, "PBEsol against r²SCAN+rVV10": {"on_each_member's_sign": {"agree": 2, "disagree": 0}, "on_each_pair's_order": {"agree": 1, "disagree": 0}, "mean_difference": -0.235, "mean_absolute_difference_as_percent_of_the_mean_size": 6.1, "mean_absolute_difference_in_changes_between_members_as_percent_of_their_mean_size": 0.2}, "LDA against r²SCAN+rVV10": {"on_each_member's_sign": {"agree": 2, "disagree": 0}, "on_each_pair's_order": {"agree": 1, "disagree": 0}, "mean_difference": -0.335, "mean_absolute_difference_as_percent_of_the_mean_size": 8.7, "mean_absolute_difference_in_changes_between_members_as_percent_of_their_mean_size": 5.7}, "HSE06 against r²SCAN+rVV10": {"on_each_member's_sign": {"agree": 2, "disagree": 0}, "on_each_pair's_order": {"agree": 1, "disagree": 0}, "mean_difference": -0.5, "mean_absolute_difference_as_percent_of_the_mean_size": 13.0, "mean_absolute_difference_in_changes_between_members_as_percent_of_their_mean_size": 8.9}}}, {"quantity": "the wurtzite phase's thickness coupling kt², in %", "methods_and_checks": [{"for": ["ZnO"], "about": "DFT, for one domain at 0 K, from structures that the learned potential PET-MAD proposed. Each functional has its own relaxations. This quantity wasn't checked against measurements in ZnO."}, {"for": ["ZnS"], "about": "DFT, for one domain at 0 K, from structures that the learned potential PET-MAD proposed. Each functional has its own relaxations. This quantity wasn't checked against measurements in BeO or ZnS."}], "members": [{"member": "ZnO", "r²SCAN+rVV10": 8.9, "r²SCAN": 8.1, "PBEsol": 7.1, "LDA": 7.7, "HSE06": 7.4}, {"member": "ZnS", "r²SCAN+rVV10": 0.4, "r²SCAN": 0.3, "PBEsol": 0.3, "LDA": 0.3, "HSE06": 0.3}], "agreement": {"margin": 0.15, "all methods": {"on_each_member's_sign": {"agree": 2, "disagree": 0}, "on_each_pair's_order": {"agree": 1, "disagree": 0}}, "r²SCAN against r²SCAN+rVV10": {"on_each_member's_sign": {"agree": 2, "disagree": 0}, "on_each_pair's_order": {"agree": 1, "disagree": 0}, "mean_difference": -0.45, "mean_absolute_difference_as_percent_of_the_mean_size": 9.7, "mean_absolute_difference_in_changes_between_members_as_percent_of_their_mean_size": 8.2}, "PBEsol against r²SCAN+rVV10": {"on_each_member's_sign": {"agree": 2, "disagree": 0}, "on_each_pair's_order": {"agree": 1, "disagree": 0}, "mean_difference": -0.95, "mean_absolute_difference_as_percent_of_the_mean_size": 20.4, "mean_absolute_difference_in_changes_between_members_as_percent_of_their_mean_size": 20.0}, "LDA against r²SCAN+rVV10": {"on_each_member's_sign": {"agree": 2, "disagree": 0}, "on_each_pair's_order": {"agree": 1, "disagree": 0}, "mean_difference": -0.65, "mean_absolute_difference_as_percent_of_the_mean_size": 14.0, "mean_absolute_difference_in_changes_between_members_as_percent_of_their_mean_size": 12.9}, "HSE06 against r²SCAN+rVV10": {"on_each_member's_sign": {"agree": 2, "disagree": 0}, "on_each_pair's_order": {"agree": 1, "disagree": 0}, "mean_difference": -0.8, "mean_absolute_difference_as_percent_of_the_mean_size": 17.2, "mean_absolute_difference_in_changes_between_members_as_percent_of_their_mean_size": 16.5}}}, {"quantity": "the wurtzite phase's C33, in GPa", "methods_and_checks": [{"for": ["ZnO"], "about": "DFT, for one domain at 0 K, from structures that the learned potential PET-MAD proposed. Each functional has its own relaxations. Against measurements, the stiffness of stress-free cells in r²SCAN+rVV10 had errors of −19 to +14% (5 values) in ZnO and its alloys."}, {"for": ["ZnS"], "about": "DFT, for one domain at 0 K, from structures that the learned potential PET-MAD proposed. Each functional has its own relaxations. This quantity wasn't checked against measurements in BeO or ZnS."}], "members": [{"member": "ZnO", "r²SCAN+rVV10": 216.0, "r²SCAN": 215.0, "PBEsol": 211.0, "LDA": 232.0, "HSE06": 213.0}, {"member": "ZnS", "r²SCAN+rVV10": 152.0, "r²SCAN": 148.0, "PBEsol": 147.0, "LDA": 161.0, "HSE06": 140.0}], "agreement": {"margin": 1.5, "all methods": {"on_each_member's_sign": {"agree": 2, "disagree": 0}, "on_each_pair's_order": {"agree": 1, "disagree": 0}}, "r²SCAN against r²SCAN+rVV10": {"on_each_member's_sign": {"agree": 2, "disagree": 0}, "on_each_pair's_order": {"agree": 1, "disagree": 0}, "mean_difference": -2.5, "mean_absolute_difference_as_percent_of_the_mean_size": 1.4, "mean_absolute_difference_in_changes_between_members_as_percent_of_their_mean_size": 4.7}, "PBEsol against r²SCAN+rVV10": {"on_each_member's_sign": {"agree": 2, "disagree": 0}, "on_each_pair's_order": {"agree": 1, "disagree": 0}, "mean_difference": -5.0, "mean_absolute_difference_as_percent_of_the_mean_size": 2.7, "mean_absolute_difference_in_changes_between_members_as_percent_of_their_mean_size": 0.0}, "LDA against r²SCAN+rVV10": {"on_each_member's_sign": {"agree": 2, "disagree": 0}, "on_each_pair's_order": {"agree": 1, "disagree": 0}, "mean_difference": 12.5, "mean_absolute_difference_as_percent_of_the_mean_size": 6.8, "mean_absolute_difference_in_changes_between_members_as_percent_of_their_mean_size": 10.9}, "HSE06 against r²SCAN+rVV10": {"on_each_member's_sign": {"agree": 2, "disagree": 0}, "on_each_pair's_order": {"agree": 1, "disagree": 0}, "mean_difference": -7.5, "mean_absolute_difference_as_percent_of_the_mean_size": 4.1, "mean_absolute_difference_in_changes_between_members_as_percent_of_their_mean_size": 14.1}}}]}